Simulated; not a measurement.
{"formula": "Sr2Pt9Al16", "space_group": "Immm", "property": "optical response and colour of a metal", "method": {"name": "r²SCAN", "program": "dft", "known_error": "In our tests on 21 metals, its reflectance near 633 nm missed the measured one by 4 percentage points in the median, but by 19 to 28 in copper, TiN and AuAl₂, and in an earlier test by 38 in VN."}, "notes": ["The spectrum is that of independent particles, without local fields or spin–orbit coupling. The free electrons' damping isn't calculated, but taken as 0.1 eV. The transitions between bands are smeared by 0.1 eV, and their lifetimes, which would smooth peaks and dips, are left out.", "A reflectance is a flat surface's at normal incidence, and the colour is that of its mirror reflection in daylight. They and ε are means over polarisations. The film is free-standing and has that mean ε, and the sunlight is AM1.5G. The sphere is far smaller than the wavelength, and a value for a range is a mean over photon energy.", "The lowest plasmon is taken as the first energy at which ε₁ rises through zero with an ε₂ under 2, or under 5 if that zero is sharp. The strongest peak of energy loss can lie far higher. Over 8 eV ε₁ often grazes zero, so the plasmon can be many eV wide, and another zero could have counted. Its energy hasn't been tested against measurement."], "structure": {"cell": {"a": 4.174, "b": 11.959, "c": 18.409}, "sites": [["Sr", "4i", 0, 0, 0.2288], ["Pt", "2a", 0, 0, 0], ["Pt", "4h", 0, 0.2505, 0.5], ["Pt", "4j", 0.5, 0, 0.3793], ["Pt", "8l", 0, 0.3104, 0.3418], ["Al", "4g", 0, 0.3844, 0], ["Al", "4j", 0.5, 0, 0.0854], ["Al", "8l", 0, 0.1174, 0.3933], ["Al", "8l", 0, 0.1708, 0.0793], ["Al", "8l", 0, 0.3054, 0.2048]], "relaxed_in": "r²SCAN", "starting_structure": "a guess, made by putting other elements into another crystal's structure, and relaxing or resizing it with learned potentials"}, "values": {"unscreened_plasma_energy_of_free_electrons_eV": 4.24, "least_unscreened_plasma_energy_over_polarisations_eV": 2.35, "polarisation_of_plasmon_and_onset": "along a", "lowest_plasmon_eV": 16.8, "interband_onset_eV": null, "reflectance_percent": {"450 nm": 41, "550 nm": 52, "633 nm": 61, "650 nm": 63}, "permittivity_at_633_nm": {"ε1": -6.9, "ε2": 13}, "interband_ε2": {"0.5 eV": 74, "0.75 eV": 46, "1 eV": 32, "1.25 eV": 26, "1.5 eV": 21, "2 eV": 12, "3 eV": 11, "5 eV": 7.3}, "plasmonic_quality_−ε1/ε2_at_633_nm": 0.54, "colour_CIELAB": {"L*": 77, "a*": 5, "b*": 12, "C*": 13}, "sunlight_absorbed_by_an_opaque_piece_percent": 39, "daylight_through_a_10_nm_film_percent": 39, "width_of_hyperbolic_range_eV": 0.0, "absorption_of_a_small_sphere_in_water_um2_per_um3": {"400 to 700 nm": 22, "700 to 1350 nm": 4.9}, "mean_interband_ε2_from_800_to_2500_nm": 37}, "ground_state": {"method": "r²SCAN", "program": "dft", "energy_above_hull_meV_per_atom": 0, "magnetic_order": "none"}, "notes_on_the_results": {"notes": ["The free electrons' plasma energy is 4.24 eV (6.0 along a, 3.6 along b and 2.4 along c). The plasmon is given for light polarised along a, where the crystal conducts best. That polarisation's ε₁ first rises through zero at 2.56 eV, but with an ε₂ of 6.3 that is too damped to count as a plasmon. The lowest zero that is sharp, or has little loss, is the plasmon at 16.80 eV.", "Up to 8 eV, the mean ε₂ of the transitions between bands has a local peak of 12 at 3.9 eV. For light polarised along a, the ε₂ of the transitions between bands is already over 1 at 0.3 eV, the lowest energy that is looked at, so no onset is given. A clear window, in which it stays under 1 just above the plasmon, is looked for only where the plasmon lies under 5 eV.", "At 633 nm, by axis, ε is −10 + 8.6i along a, −9.4 + 16i along b and −1.1 + 14i along c. Depending on the polarisation, it reflects 71% along a, 64% along b and 49% along c, a contrast of 21 points by the unrounded values.", "Between 0.5 and 5 eV, a small sphere of it in water absorbs with its most prominent peak at 2.40 eV, where its cross-section for each volume is 28 μm² per μm³ and ε is −2.2 + 6.0i for the polarisation that absorbs most. By 5 eV that cross-section has risen further, to 72. The sphere's plasmon needs ε₁ near −3.5 and a small ε₂.", "From 2.02 eV to 3.21 eV, ε₁ is negative for one polarisation and positive for another, and that is the widest of several such stretches. But to count as hyperbolic it has to be larger in size than ε₂ in both, and no such range is 0.05 eV wide. Within that stretch it comes nearest at 2.40 eV, where ε is −2.2 + 6.0i along a, −3.9 + 9.3i along b and 4.4 + 13i along c."]}, "run_times": {"this_property": ["r²SCAN single point with independent-particle optics (27 atoms, 144 k-points, 310 bands, k·p interpolation between the k-points): 1.8 min on 16 vCPUs (AMD EPYC)."]}}